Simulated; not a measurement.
{"formula": "K3SmGa3B12S12I", "space_group": "P6_322", "property": "relaxed structure and ground state", "method": {"name": "AM05", "program": "VASP 6.6.1", "in_general": "The crystal is relaxed with density functional theory in VASP, a plane-wave PAW code, using AM05, a GGA functional, with spin. DFT starts from a learned potential's guess (PET-MAD or PET-OMat) where that lies near the starting structure, and from the starting structure too where the guess goes far. A few collinear magnetic orders are tried wherever a moment survives, and the relaxation keeps the starting symmetry unless such an order lowers it. All this is at 0 K, for perfectly ordered crystals, without zero-point energy, spin–orbit coupling, a Hubbard U or long-range dispersion forces. VASP gives the energies, forces and stresses, and our own optimiser moves the atoms and the cell, with the stress corrected for the finite cutoff.", "caveats": ["Sm's empty 4f level may really lie below the conduction band, and narrow the gap.", "Holding 4f in the core can leave false steps in formation energy against La and Lu, which keep it in the valence. We haven't measured them in AM05. A frozen 4f shell overstates the lanthanides' contraction. In our r²SCAN tests against measured cells, insulators' volumes were typically 2% too large with Pr or Nd and 1 to 2% too small with Dy to Tm, against 0.5% too large with Y, La or Lu.", "Spin–orbit coupling, which is left out, may narrow this gap. In our tests on 207 iodides, pooled over methods from PBE and r²SCAN to hybrids and G₀W₀, it took 0.2 eV off the gap in the median, and up to 0.5.", "Our PAW files hold the 4f electrons of Sm in the core, as those of a trivalent ion, so its 4f moments and levels are left out unless a method treats that shell by name."]}, "notes": ["Sm is calculated as trivalent, with its 4f electrons held in the core, so their moment and levels are left out."], "structure": {"cell": {"a": 13.01, "c": 9.225}, "sites": [["K", "6g", 0.7802, 0, 0], ["Sm", "2c", "1/3", "2/3", 0.25], ["Ga", "6g", 0.4608, 0, 0], ["B", "12i", 0.2056, 0.5375, 0.7846], ["B", "12i", 0.2531, 0.5894, 0.6049], ["S", "12i", 0.0688, 0.3956, 0.8205], ["S", "12i", 0.1588, 0.5079, 0.4453], ["I", "2b", 0, 0, 0.25]], "relaxed_in": "AM05", "starting_structure": "a measured one from the Crystallography Open Database", "before_relaxation": {"space_group": "P6_322", "cell": {"a": 12.921, "c": 9.318}, "sites": [["K", "6g", 0.7851, 0, 0], ["Sm", "2c", "1/3", "2/3", 0.25], ["Ga", "6g", 0.4618, 0, 0], ["B", "12i", 0.2034, 0.5358, 0.7832], ["B", "12i", 0.2504, 0.5879, 0.6062], ["S", "12i", 0.0645, 0.393, 0.8205], ["S", "12i", 0.1592, 0.5067, 0.4459], ["I", "2b", 0, 0, 0.25]]}}, "values": {"volume_Å3_per_atom": 21.13, "density_g_per_cm3": 2.75, "band_gap_eV": 2.49, "least_direct_gap_eV": 2.49, "magnetic_order_without_4f_moments": "none"}, "measured": ["Measured at an unlisted temperature: a = 12.921 Å and c = 9.318 Å (Guo et al., Chemical Communications, 2009; COD 7104623). The relaxed volume is 0.4% larger. In the measured cell, the relaxed fractional coordinates put every atom within 0.07 Å of its measured place."], "notes_on_the_results": {"notes": ["Relaxed K₃SmGa₃B₁₂S₁₂I: space group P6_322, 64 atoms in the primitive cell, 21.13 Å³ per atom, 2.75 g/cm³", "Neighbours: K has 4 S (2 at 3.29 and 2 at 3.57 Å) and 2 I at 3.67 Å [2 more S at 4.04 Å]. Sm has 6 S at 2.82 Å [SmS₆ octahedron, angles 84 to 101°]. Ga has 4 S (2 at 2.24 and 2 at 2.35 Å) [GaS₄ tetrahedron, angles 104 to 117°]. B1 and B2 have 5 B at 1.76 to 1.82 Å and 1 S at 1.84 to 1.87 Å. S1 has 1 B at 1.84 Å, 1 Ga at 2.24 Å (B–S–Ga 97°) and 1 K at 3.57 Å. S2 has 1 B at 1.87 Å, 1 Ga at 2.35 Å (B–S–Ga 97°), 1 Sm at 2.82 Å and 1 K at 3.29 Å. I has 6 K at 3.67 Å.", "Elemental S couldn't be calculated in AM05, so there is no formation energy.", "Holding 4f in the core can leave false steps in formation energy against La and Lu, which keep it in the valence. We haven't measured them in AM05. A frozen 4f shell overstates the lanthanides' contraction. In our r²SCAN tests against measured cells, insulators' volumes were typically 2% too large with Pr or Nd and 1 to 2% too small with Dy to Tm, against 0.5% too large with Y, La or Lu. Sm's empty 4f level may really lie below the conduction band, and narrow the gap.", "Magnetism: no moments survive from a start with parallel spins. Sm's 4f moment is left out, since its 4f electrons are held in the core.", "Band gap (AM05): 2.49 eV, direct, at Γ. Spin–orbit coupling, which is left out, may narrow this gap. In our tests on 207 iodides, pooled over methods from PBE and r²SCAN to hybrids and G₀W₀, it took 0.2 eV off the gap in the median, and up to 0.5."]}, "run_times": {"this_calculation": ["The learned potential PET-OMat, first guess at the structure, which DFT may not use (64 atoms): 14 s on 4 vCPUs (Intel Xeon).", "VASP, AM05 single point, 2 runs (64 atoms): 7.9 min (36 k-points) and 7.9 min (2×2×2 k-mesh, spin-polarised, light settings) on 32 vCPUs.", "The learned potential PET-OMat, finite-difference Hessian to precondition DFT's relaxation (64 atoms): 12 s on 4 vCPUs (AMD EPYC).", "VASP, AM05 relaxation (64 atoms, 2×2×2 k-mesh, 4 steps): 17 min on 32 vCPUs (AMD EPYC).", "VASP, AM05 single point with band energies (64 atoms, 12 k-points, bands at 31 k-points): 15 min on 32 vCPUs (Intel Xeon).", "Together these used 25 vCPU-hours."]}}